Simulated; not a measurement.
{"title": "Br• breaking the last Si–Si back bond of (*Si)SiBr₃, on Si(111), with one H on each top Si atom (after 2 HBr)", "sort": "a radical's attack on the last back bond", "process": "chemical etching, by neutral molecules or atoms in a vacuum, with no ions, light or solvent", "equation": "(*Si)SiBr₃ + Br(g) → *Si• + SiBr₄(g)", "notation": "A star marks an atom that is bound to the rest of the solid, a dot a dangling bond, and (g) one molecule or atom in the gas.", "surface": "Si(111), with one H on each top Si atom. On the reacting Si atom, Br took the place of H. The surface had already been through (*Si)₃SiBr + HBr(g) → (*Si)₂SiBr₂ + *SiH. Then came (*Si)₂SiBr₂ + HBr(g) → (*Si)SiBr₃ + *SiH. Each earlier step gave the lowest such product that a search found, whatever its barrier.", "molecules": ["Br, bromine atom"], "series": [{"series": "A radical breaks one of a surface atom's bonds (the etchant: Br; the atom's end groups: Br₃; the atom's bonds to the solid: 1; the atom that the radical attacks: the reacting one; the earlier steps: 2 × HBr; the kind of bond: one to the solid)", "what_changes": "the surface and its site", "here": "Si(111), with one H on each top Si atom; site 1; (*Si)SiBr₃; bond to *Si (a back bond)"}, {"series": "A radical breaks one of a surface atom's bonds (the etchant: Br; the surface: Si(111), with one H on each top Si atom; the site: 1; the atom's end groups at first: Br; the atom that the radical attacks: the reacting one; the kind of bond: one to the solid; the earlier steps' gas: HBr)", "what_changes": "the number of earlier steps on that atom", "here": "2, (*Si)SiBr₃, bond to *Si (a back bond)"}, {"series": "A radical breaks one of a surface atom's bonds (the etchant: X; the surface: Si(111), with one H on each top Si atom; the site: 1; the bond: to *Si (a back bond); the atom's end groups: X₃; the atom's bonds to the solid: 1; the atom that the radical attacks: the reacting one; the earlier steps: 2 × HX)", "what_changes": "the halogen X", "here": "Br"}], "method": {"slab": "The slab was cut from the bulk crystal, with 3 bilayers and an H-capped back. The lowest bilayer and its H are held. For this record DFT relaxed all but the 27 held atoms of the slab's 76 (Si₅₄H₁₉Br₃), in a periodic cell of 11.53 by 11.53 Å at 120° (1.15 nm²) that is 27.5 Å high.", "dft": "Plane-wave PAW DFT, with a cutoff of 510 eV (around which the plane waves fade out), a 2×2 mesh of k-points shifted from Γ by 0.5 and 0.5 of a step, Gaussian smearing of 0.01 eV and a dipole correction. Each gas is one molecule in a box, at the same cutoff. Structures were converged on r²SCAN+rVV10's own forces, to 0.03 eV/Å unless a doubt says otherwise, by our optimiser, in which a learned potential only chooses the next point. Each energy is then a single point with a search for lower electronic states, magnetic ones included. The values in HSE06-D3(BJ), rev-vdW-DF2 and RPBE are such single points on r²SCAN+rVV10's structures, and not those methods' own minima or saddles. RPBE has no dispersion term, so can put a state that dispersion binds, as it does a large adsorbed molecule, far too high.", "search": "Paths were searched with the potential PET-MAD (PET-MAD-S 1.6, learned from r²SCAN without spin), with D3(BJ) added. From 1 choice of reacting atoms it relaxed 95 poses with the bonds half made, tried to climb from 1 of them to saddles, and drove the bonds from 10 other starts, and found 11 paths, repeats included. 2 of the lowest paths were then tried in DFT. The record gives one that runs downhill from the gas if there is one, and otherwise the lowest, preferring those without side reactions. Each saddle has a negative curvature in DFT, and was followed down on both sides. A lower path, or another reaction altogether, may exist. Any barrier between the gas and the path's start wasn't searched for in DFT. Beside those counts, a second search from 21 new starts, with another learned potential, offered DFT one further path. The path that is given came from it. Paths that begin after some other reaction were refused. The lowest product was also sought by a second search, from new starts. In a further try DFT led the etchant to the bond along 5 open lines, which PET-MAD had helped to choose. On a line, one of the etchant's atoms was held near points 0.2 Å apart while the rest relaxed roughly, and was then let go. Saddles were sought freely from the humps of any line that ended as asked. Of 5 starts, 3 gave the step's new bonds with no other change, and 2 took the etchant to another atom or bond. That gave no sound path that is over 0.1 eV lower.", "clusters": "A value “on a cluster” is the slab's in HSE06-D3(BJ), plus the named method's less HSE06-D3(BJ)'s on H9Br4Si5, which is cut from each structure around the reacting atoms, with H on its 7 cut bonds. A gas is its own cluster. Those runs are the DFT code's, all-electron and scalar-relativistic, with the functionals in x2c-TZVPPall with added diffuse functions, and with no counterpoise correction. CCSD(T) is on restricted Hartree–Fock orbitals, with a frozen core and frozen natural orbitals, in x2c-TZVPPall, and MP2 adds the step to x2c-QZVPPall with diffuse functions, without extrapolating. Whatever the cluster leaves out, such as most of a molecule's binding by dispersion, stays the hybrid's.", "zero_point_terms": "They are harmonic, from the vibrations of 11 atoms at and around the reacting bonds, with all the others held.", "warnings": "The optimiser's points go through the program's interface for dynamics, which can warn of a trajectory's energy whenever the search jumps to an unrelated structure. A real change of electronic state at a given structure shows against its single point, and is then listed as a doubt."}, "known_errors": ["For five abstractions of H from silanes and germane by H or Br atoms in the gas, whose measured activation energies are 0.03 to 0.22 eV, r²SCAN+rVV10 and HSE06-D3(BJ) gave no barrier, and CCSD(T) on r²SCAN+rVV10's paths was 67% too low, so all missed our mark. The highest step of one atom's removal didn't predict the measured activation energies of eight whole etches of Si and SiO₂, and missed our mark. Three of those, all by halogens or their atoms, had a stage for which no path to a stable product was found, and the other five were off by 0.8 eV on average (about 80%).", "In a random 44 steps with a whole barrier, a harder search from another seed moved that by a mean 0.04 eV (3%), and lowered no highest saddle by over 0.05 eV, but in two it found only a barrier 0.3 or 0.5 eV (5 or 48%) higher. Of eight with a partial or stray path, it lowered one by 1.05 eV (75% of those barriers' mean). Of 11 with no barrier, it gave a saddle in one. ", "Energies are electronic ones, extrapolated to no smearing, with no zero-point, thermal or entropy terms and no spin–orbit coupling. They hold for this slab and coverage, and the slab's size wasn't varied for this case.", "A surface that earlier steps prepared may not be in its lowest form. ", "The earlier steps leave the group in a pit, where its neighbours' new atoms can press on it, and its leaving relieves that strain. ", "A radical's barrier depends on the side from which it comes, and even a harder search can miss the best side. "], "doubts": ["Semilocal DFT spreads an unpaired electron too widely, which usually lowers a radical's barriers, and can remove them.", "Spin–orbit coupling is left out. It lowers a free halogen atom more than a bound one, so energies from the gas are too low, slightly for Cl and most for I.", "Some of these results are doubtful; see the notes after them."], "reacting_bonds": {"mechanism_searched": "The radical binds to the reacting Si atom, and the bond parts. An attack on the bond's other atom is another step.", "site_and_mechanism": "directly", "bonds_to_form": ["Si46–Br77"], "bonds_to_break": ["Si46–Si45"]}, "outcome": "One saddle was found on the path.", "values": [{"quantity": "barrier", "definition": "The energy of the saddle less that of the path's start.", "eV": {"r²SCAN+rVV10": 0.59, "CCSD(T) on a cluster": null, "HSE06-D3(BJ)": 0.83, "rev-vdW-DF2": 0.47, "RPBE": 0.65, "ωB97M-V on a cluster": null}, "agreement": "The slab's 3 methods with dispersion span 0.36 eV, or 61% of r²SCAN+rVV10's value.", "zero_point_term_to_add_eV": {"r²SCAN+rVV10": -0.01}}, {"quantity": "saddle's energy from the gas", "definition": "The energy of the saddle less that of the reactants apart. It's negative where the saddle lies below the gas's level.", "eV": {"r²SCAN+rVV10": 0.22, "CCSD(T) on a cluster": null, "HSE06-D3(BJ)": 0.5, "rev-vdW-DF2": 0.02, "RPBE": 0.44, "ωB97M-V on a cluster": null}, "agreement": "The slab's 3 methods with dispersion agree on the sign, and span 0.48 eV, or 218% of r²SCAN+rVV10's value. RPBE, without dispersion, has the same sign as r²SCAN+rVV10.", "zero_point_term_to_add_eV": {"r²SCAN+rVV10": -0.01}}, {"quantity": "reverse barrier", "definition": "The energy of the saddle less that of the path's end.", "eV": {"r²SCAN+rVV10": 2.76, "CCSD(T) on a cluster": null, "HSE06-D3(BJ)": 2.88, "rev-vdW-DF2": 2.41, "RPBE": 3.11, "ωB97M-V on a cluster": null}, "agreement": "The slab's 3 methods with dispersion span 0.47 eV, or 17% of r²SCAN+rVV10's value.", "zero_point_term_to_add_eV": {"r²SCAN+rVV10": -0.02}}, {"quantity": "adsorption energy", "definition": "The energy of the path's start less that of the reactants apart. It's negative where the gas binds, before it reacts. Only places near the reacting sites were searched.", "eV": {"r²SCAN+rVV10": -0.37, "CCSD(T) on a cluster": -0.17, "HSE06-D3(BJ)": -0.33, "rev-vdW-DF2": -0.45, "RPBE": -0.21, "ωB97M-V on a cluster": -0.2}, "agreement": "The slab's 3 methods with dispersion agree on the sign, and span 0.12 eV, or 32% of r²SCAN+rVV10's value. RPBE, without dispersion, has the same sign as r²SCAN+rVV10.", "zero_point_term_to_add_eV": {"r²SCAN+rVV10": 0.01}}, {"quantity": "reaction energy", "definition": "The energy of the products apart less that of the reactants apart. It's negative where the step releases energy. The surface after was relaxed from this path's end, and may not be in its lowest form.", "eV": {"r²SCAN+rVV10": -2.17, "CCSD(T) on a cluster": null, "HSE06-D3(BJ)": -1.79, "rev-vdW-DF2": -2.01, "RPBE": -2.96, "ωB97M-V on a cluster": null}, "agreement": "The slab's 3 methods with dispersion agree on the sign, and span 0.38 eV, or 18% of r²SCAN+rVV10's value. RPBE, without dispersion, has the same sign as r²SCAN+rVV10.", "zero_point_term_to_add_eV": {"r²SCAN+rVV10": 0.0}}, {"quantity": "reaction energy before anything leaves", "definition": "The energy of the path's end less that of the reactants apart.", "eV": {"r²SCAN+rVV10": -2.54, "CCSD(T) on a cluster": null, "HSE06-D3(BJ)": -2.38, "rev-vdW-DF2": -2.39, "RPBE": -2.67, "ωB97M-V on a cluster": null}, "agreement": "The slab's 3 methods with dispersion agree on the sign, and span 0.16 eV, or 6% of r²SCAN+rVV10's value. RPBE, without dispersion, has the same sign as r²SCAN+rVV10.", "zero_point_term_to_add_eV": {"r²SCAN+rVV10": 0.01}}, {"quantity": "desorption energy of what leaves", "definition": "The energy of the products apart less that of the path's end. It includes the surface's relaxation afterwards, and no barrier to it was searched for.", "eV": {"r²SCAN+rVV10": 0.37, "CCSD(T) on a cluster": null, "HSE06-D3(BJ)": 0.59, "rev-vdW-DF2": 0.38, "RPBE": -0.28, "ωB97M-V on a cluster": null}, "agreement": "The slab's 3 methods with dispersion agree on the sign, and span 0.22 eV, or 59% of r²SCAN+rVV10's value. RPBE, without dispersion, has the opposite sign to r²SCAN+rVV10.", "zero_point_term_to_add_eV": {"r²SCAN+rVV10": -0.01}}], "rate_constants": {"about": "log₁₀ of rates in s⁻¹ over one saddle at one site, by harmonic transition-state theory. Each takes its method's energies, and r²SCAN+rVV10's quantum vibrations of the atoms that the zero-point terms cover, with those under 50 cm⁻¹ raised to that. The spread is that of the methods with dispersion. It isn't the whole error, since tunnelling, other paths, anharmonic motion and the other atoms' entropy are left out. None is given where a barrier is too low for the theory, or from a molecule that the method binds by under 3kT. They haven't been checked against measurements, and aren't rates of growth or etching.", "tables": [{"of": "From the gas over the saddle. It's for a free site and an ideal gas at 1 Torr, and holds while adsorbed molecules mostly desorb again. None is given where they would mostly fill the site.", "rates": [{"celsius": 25, "log10_per_second": {"r²SCAN+rVV10": 0.2, "HSE06-D3(BJ)": -4.5, "rev-vdW-DF2": 3.6, "RPBE": -3.5}, "spread_in_decades": 8.1}, {"celsius": 250, "log10_per_second": {"r²SCAN+rVV10": 1.9, "HSE06-D3(BJ)": -0.8, "rev-vdW-DF2": 3.9, "RPBE": -0.2}, "spread_in_decades": 4.7}, {"celsius": 600, "log10_per_second": {"r²SCAN+rVV10": 2.9, "HSE06-D3(BJ)": 1.3, "rev-vdW-DF2": 4.1, "RPBE": 1.6}, "spread_in_decades": 2.8}]}, {"of": "From the path's start over the saddle. The molecule can desorb instead, so this doesn't rank gases by how readily they react.", "rates": [{"celsius": 25, "log10_per_second": {"r²SCAN+rVV10": 2.6, "HSE06-D3(BJ)": -1.4, "rev-vdW-DF2": 4.7, "RPBE": 1.7}, "spread_in_decades": 6.1}, {"celsius": 250, "log10_per_second": {"r²SCAN+rVV10": 6.9, "HSE06-D3(BJ)": 4.6, "rev-vdW-DF2": 8.1, "RPBE": 6.3}, "spread_in_decades": 3.5}, {"celsius": 600, "log10_per_second": {"r²SCAN+rVV10": 9.2, "HSE06-D3(BJ)": 7.8, "rev-vdW-DF2": 9.9, "RPBE": null}, "spread_in_decades": 2.1}]}, {"of": "Backwards from the path's end over the saddle. The molecule can desorb instead, so this doesn't rank gases by how readily they react.", "rates": [{"celsius": 25, "log10_per_second": {"r²SCAN+rVV10": -33.5, "HSE06-D3(BJ)": -35.6, "rev-vdW-DF2": -27.6, "RPBE": null}, "spread_in_decades": 8.0}, {"celsius": 250, "log10_per_second": {"r²SCAN+rVV10": -13.5, "HSE06-D3(BJ)": -14.7, "rev-vdW-DF2": -10.1, "RPBE": null}, "spread_in_decades": 4.6}, {"celsius": 600, "log10_per_second": {"r²SCAN+rVV10": -2.9, "HSE06-D3(BJ)": -3.6, "rev-vdW-DF2": -0.9, "RPBE": null}, "spread_in_decades": 2.7}]}]}, "notes": ["A separate search over sites and conformers found no product of this equation alone that lies more than 0.05 eV below this path's.", "CCSD(T) on a cluster gave no energy for the saddle, the path's end and the surface after the step. A closed shell or a doublet on the cluster can't stand for the slab's spin.", "HSE06-D3(BJ)'s values, and those on a cluster that build on them, are less sure, since the program warned of the saddle (dispersion reference change, gap may close, unstable filling).", "rev-vdW-DF2's values are less sure, since the program warned of the path's end and the surface after the step (changed spin).", "RPBE's values are less sure, since the program warned of the path's end (changed spin).", "ωB97M-V on a cluster gave no energy for the saddle, the path's end and the surface after the step. A closed shell or a doublet on the cluster can't stand for the slab's spin."], "states": {"about": "All of these are r²SCAN+rVV10's, unless a key names another method. An atom's number is its place in the cell, and a bonded neighbour is any atom within about 1.3 times the sum of the covalent radii, which at a saddle can be a mere contact. Energies count from the surface before the step, with any arriving gas far away. An imaginary wavenumber is from DFT's curvature along a direction that the optimiser's model gave, so its size is a lower limit. Stiff vibrations are the harmonic ones above 1300 cm⁻¹, of the atoms around the reacting bonds alone. Bader's charges are left out where their basins were doubtful, and on a slab with covalent bonds between like atoms, where their signs can mislead. Löwdin's are on another scale, and are too positive by the electrons that their orbitals miss, as their mean shows. Atoms' moments are Hirshfeld's. A slab's gap and edges are those of the whole thin slab at its k-points, surface states and underside included, so they aren't the material's own. Those points omit Γ, so they can overstate even the slab's gap, and serve only to compare states. Where a molecule has no bound empty level, its LUMO is a state of its box. The dipole is the whole cell's, and is positive where its positive end is on top.", "in_order": [{"state": "the surface before the step", "is": "a minimum", "lengths_Å": {"Si46–Si45": 2.44}, "stiff_vibrations_per_cm": [2189, 2189], "bonded_neighbours_Å": {"Si45": "Si48 2.35, Si54 2.35, Si46 2.44, Si30 2.52", "Si46": "Br75 2.22, Br72 2.22, Br73 2.25, Si45 2.44"}, "loewdin_charges_e": {"Si45": 0.01, "Si46": 0.67, "mean of all atoms": 0.04}, "gap_eV": {"r²SCAN+rVV10": 1.48, "HSE06-D3(BJ)": 1.9}, "band_edges_from_the_vacuum_eV": {"r²SCAN+rVV10": {"highest_filled": -5.41, "lowest_empty": -3.93}, "HSE06-D3(BJ)": {"highest_filled": -5.67, "lowest_empty": -3.76}}, "dipole_e_Å": -0.22}, {"state": "the arriving gas", "is": "an atom of Br", "bonded_neighbours_Å": {"Br77": "none"}, "loewdin_charges_e": {"Br77": 0.01, "mean of all atoms": 0.01}, "moments_muB": {"molecule": 1.0, "Br77": 1.0}}, {"state": "the path's start", "is": "a minimum", "energy_eV": -0.37, "lengths_Å": {"Si46–Br77": 4.14, "Si46–Si45": 2.45}, "stiff_vibrations_per_cm": [2190, 2192], "bonded_neighbours_Å": {"Si45": "Si48 2.35, Si54 2.35, Si46 2.45, Si30 2.52", "Si46": "Br72 2.21, Br73 2.23, Br75 2.25, Si45 2.45", "Br77": "none"}, "loewdin_charges_e": {"Si45": 0.02, "Si46": 0.66, "Br77": -0.21, "mean of all atoms": 0.04}, "moments_muB": {"cell": 1.0, "Br77": 0.73, "Br75": 0.18}, "gap_eV": {"r²SCAN+rVV10": 0.26, "HSE06-D3(BJ)": 0.75}, "dipole_e_Å": -0.67}, {"state": "the saddle", "is": "a saddle", "energy_eV": 0.22, "lengths_Å": {"Si46–Br77": 2.92, "Si46–Si45": 2.57}, "angles_deg": {"Si45–Si46–Br77": 171}, "imaginary_wavenumber_per_cm": 220, "stiff_vibrations_per_cm": [2196, 2201], "bonded_neighbours_Å": {"Si45": "Si48 2.35, Si54 2.36, Si46 2.57, Si30 2.57", "Si46": "Br72 2.21, Br75 2.22, Br73 2.24, Si45 2.57", "Br77": "none"}, "loewdin_charges_e": {"Si45": -0.02, "Si46": 0.7, "Br77": -0.34, "mean of all atoms": 0.04}, "moments_muB": {"cell": 0.82, "Br77": 0.39}, "gap_eV": {"r²SCAN+rVV10": 0.01, "HSE06-D3(BJ)": 0.01}, "dipole_e_Å": -0.99}, {"state": "the path's end", "is": "a minimum", "energy_eV": -2.54, "lengths_Å": {"Si46–Br77": 2.19, "Si46–Si45": 5.05}, "stiff_vibrations_per_cm": [2167, 2169], "bonded_neighbours_Å": {"Si45": "Si48 2.33, Si54 2.33, Si30 2.33", "Si46": "Br77 2.19, Br73 2.19, Br72 2.19, Br75 2.20", "Br77": "Si46 2.19"}, "loewdin_charges_e": {"Si45": 0.01, "Si46": 0.89, "Br77": -0.14, "mean of all atoms": 0.04}, "moments_muB": {"cell": 1.0, "Si45": 0.52}, "gap_eV": {"r²SCAN+rVV10": 0.8, "HSE06-D3(BJ)": 1.13}, "dipole_e_Å": 0.03}, {"state": "the surface after the step", "is": "a minimum", "stiff_vibrations_per_cm": [2148, 2151], "bonded_neighbours_Å": {"Si45": "Si54 2.33, Si48 2.33, Si30 2.33"}, "loewdin_charges_e": {"Si45": 0.01, "mean of all atoms": 0.04}, "moments_muB": {"cell": 1.0, "Si45": 0.52}, "gap_eV": {"r²SCAN+rVV10": 0.8, "HSE06-D3(BJ)": 1.13}, "band_edges_from_the_vacuum_eV": {"r²SCAN+rVV10": {"highest_filled": -4.73, "lowest_empty": -3.93}, "HSE06-D3(BJ)": {"highest_filled": -4.92, "lowest_empty": -3.8}}, "dipole_e_Å": 0.01}, {"state": "the leaving gas", "is": "a molecule of SiBr₄", "lengths_Å": {"Si46–Br77": 2.19}, "bonded_neighbours_Å": {"Si46": "Br72 2.19, Br77 2.19, Br73 2.19, Br75 2.19", "Br77": "Si46 2.19"}, "loewdin_charges_e": {"Si46": 0.9, "Br77": -0.14, "mean of all atoms": 0.07}, "homo_lumo_gap_eV": {"r²SCAN+rVV10": 5.37, "HSE06-D3(BJ)": 6.11}}]}, "structures": {"about": "Positions in Å of the reacting groups and the atoms that hold them, with the vacuum along +z. The minima and saddles are r²SCAN+rVV10's. The slab is periodic in its plane, so two bonded atoms may be printed a cell apart.", "the path's start": "Si30 3.84 2.29 11.63; Si45 3.85 2.04 14.13; Si46 3.83 2.98 16.39; Si48 5.89 0.96 14.56; Si54 1.80 0.97 14.56; Br72 2.13 4.19 17.13; Br73 3.84 1.17 17.70; Br75 5.61 4.14 17.11; Br77 4.94 4.94 19.86", "the saddle": "Si30 3.84 2.28 11.70; Si45 3.85 2.07 14.27; Si46 3.84 2.79 16.73; Si48 5.90 0.96 14.57; Si54 1.79 0.97 14.57; Br72 1.95 3.90 17.00; Br73 3.84 0.65 17.39; Br75 5.73 3.94 16.99; Br77 4.01 3.21 19.62", "the path's end": "Si30 3.84 2.23 11.43; Si45 3.84 2.14 13.76; Si46 3.83 3.16 18.70; Si48 5.78 1.12 14.54; Si54 1.90 1.12 14.54; Br72 2.01 3.90 17.72; Br73 3.87 0.97 18.64; Br75 5.57 3.96 17.63; Br77 3.88 3.83 20.79"}, "notes_on_the_results": {"doubts": ["A lower electronic state turned up at the path's end, and was relaxed there. The path itself was followed in a higher one."]}, "run_times": ["r²SCAN+rVV10 relaxation, with the learned potential PET-MAD choosing the steps, 13 runs (72 to 77 atoms): 19 to 707 s each on 16 vCPUs (AMD EPYC, Intel Xeon).", "r²SCAN+rVV10 single point, with a search for lower electronic states, 16 runs (72 to 77 atoms): 34 to 587 s each on 16 vCPUs (AMD EPYC, AMD EPYC 9755, Intel Xeon, Intel Xeon 6975P-C).", "search for the lowest product with the learned potential PET-MAD and D3(BJ), 3 runs (74 to 77 atoms): 68 to 173 s each on 16 vCPUs (AMD EPYC, Intel Xeon).", "r²SCAN+rVV10 relaxation of a molecule in the DFT code, with the learned potential PET-MAD choosing the steps, 4 runs (1 to 5 atoms): 11 to 95 s each on 8 vCPUs (AMD EPYC, Intel Xeon).", "r²SCAN+rVV10 single point of a molecule in the DFT code, with a search for lower electronic states, 4 runs (1 to 5 atoms): 13 to 77 s each on 8 vCPUs (AMD EPYC, Intel Xeon).", "relaxations with the learned potential PET-MAD and D3(BJ) (76 atoms): 169 s on 8 vCPUs (AMD EPYC).", "search for the step's paths with the learned potential PET-MAD and D3(BJ) (77 atoms): 419 s on 16 vCPUs (AMD EPYC).", "starts for a second search with the learned potential PET-MAD and D3(BJ) (77 atoms): 114 s on 8 vCPUs (AMD EPYC).", "searches for saddles and their ends with a learned potential, and not DFT (77 atoms): 141 s on one shared H100.", "single points on a second search's paths with the learned potential PET-MAD and D3(BJ) (77 atoms): 67 s on 4 vCPUs (AMD EPYC).", "r²SCAN+rVV10 search for saddles and their ends in the DFT code, with the learned potential PET-MAD choosing the steps (77 atoms): 1,583 s on 16 vCPUs (Intel Xeon).", "first guesses at the step's saddles with the learned potential PET-MAD and D3(BJ) (77 atoms): 147 s on 16 vCPUs (AMD EPYC).", "relaxations with a learned potential, and not DFT (72 atoms): 5 s on one shared H100.", "checks of the proposed structures with the learned potential PET-MAD and D3(BJ) (77 atoms): 49 s on 8 vCPUs (AMD EPYC).", "rev-vdW-DF2 single point of a molecule in the DFT code, with a search for lower electronic states, 2 runs (1 to 5 atoms): 23 to 55 s each on 8 vCPUs (AMD EPYC).", "RPBE single point of a molecule in the DFT code, with a search for lower electronic states, 2 runs (1 to 5 atoms): 12 to 26 s each on 8 vCPUs (AMD EPYC).", "HSE06-D3(BJ) single point of a molecule in the DFT code, with a search for lower electronic states, 2 runs (1 to 5 atoms): 13 to 24 s each on 8 vCPUs (AMD EPYC).", "rev-vdW-DF2 single point, with a search for lower electronic states (76 atoms): 94 s on 16 vCPUs (Intel Xeon).", "RPBE single point, with a search for lower electronic states (76 atoms): 98 s on 16 vCPUs (Intel Xeon).", "HSE06-D3(BJ) single point, with a search for lower electronic states (76 atoms): 15 s on one H100.", "rev-vdW-DF2 single points on 4 structures in the DFT code, with a search for lower electronic states (77 atoms): 285 s on 16 vCPUs (AMD EPYC).", "RPBE single points on 4 structures in the DFT code, with a search for lower electronic states (77 atoms): 383 s on 16 vCPUs (AMD EPYC).", "HSE06-D3(BJ) single points on 4 structures in the DFT code, with a search for lower electronic states (77 atoms): 73 s on one H100.", "r²SCAN+rVV10 force constants by finite differences in the DFT code, 5 runs (72 to 77 atoms): 761 to 2,486 s each on 16 vCPUs (AMD EPYC, Intel Xeon).", "r²SCAN+rVV10 force constants by finite differences in the DFT code, 2 runs (1 to 5 atoms): 54 to 67 s each on 8 vCPUs (AMD EPYC).", "search for open lines to the bond with the learned potential PET-MAD and D3(BJ) (77 atoms): 501 s on 16 vCPUs (AMD EPYC).", "r²SCAN+rVV10 search for a direct attack in the DFT code, with the learned potential PET-MAD choosing the steps, 5 runs (77 atoms): 1,521 to 4,235 s each on 16 vCPUs (AMD EPYC, Intel Xeon).", "single points of a molecule or a capped cluster in HSE06-D3(BJ), ωB97M-V, r²SCAN+rVV10, in a triple-zeta basis, in the DFT code, 4 runs (1 to 18 atoms): 3 to 289 s each on 8 vCPUs (AMD EPYC, AMD EPYC 9755, Intel Xeon).", "CCSD(T) of a molecule or a capped cluster in a triple-zeta basis, with MP2 in a quadruple-zeta one, in the DFT code, 2 runs (17 to 18 atoms): 71 to 3,090 s each on 32 vCPUs (AMD EPYC 9755, Intel Xeon).", "CCSD(T) of a molecule or a capped cluster in a triple-zeta basis, with MP2 in a quadruple-zeta one, in the DFT code (1 atoms): 4 s on 8 vCPUs (AMD EPYC).", "CCSD(T) of a molecule or a capped cluster in a triple-zeta basis, with MP2 in a quadruple-zeta one, in the DFT code (5 atoms): 46 s on 16 vCPUs (Intel Xeon)."]}